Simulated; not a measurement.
{"formula": "Zr4Co4Si7", "space_group": "I4/mmm", "property": "relaxed structure and formation energy", "method": {"name": "r²SCAN", "program": "dft", "known_error": "On alloys and other crystals with few anions or none in our tests, it missed measured formation enthalpies by 0.05 eV per atom and volumes by 1.5% on average. Its competing phases and elements may have used one too. Put on one zero, their energies agreed within 0.13 meV per atom in nine of ten, but about one magnetic run in fifty ended in another state."}, "notes": ["A learned potential took the relaxation's first steps, and DFT finished it. No distortion of lower symmetry was looked for, except any that an order of spins or orbitals brings, so the crystal may be unstable against one.", "The hull is built from a list of measured and predicted phases of these elements, in the same method. Most of those were relaxed by a learned potential and then loosely by DFT, which in a few left the potential's cell as it was.", "In our tests the cohesive energies of 22 transition metals missed by 0.4 eV per atom on average, and a compound carries its elements' errors in proportion.", "The states at the Fermi level are averaged over about 0.1 eV.", "A label such as Zr1 counts that element's sites, in the structure's order.", "The formation energy is relative to ω-Zr (lower in r²SCAN than its usual form), ferromagnetic fcc Co (lower in r²SCAN than its usual form) and diamond Si.", "Our list of phases has no other structure of this formula, so none was compared.", "r²SCAN puts the magnetic metals Cr, Fe and Co too low in energy beside many of their compounds, so one that has been made can seem unstable, most of all where that element is among its competing phases. In our tests, the formation energies of CoSb, Co₂P, Zr₂Co, HfCo₂, FeGe, FeSi and Cr₃Si lay about 0.1 to 0.2 eV per atom above measured ones, but those of Pt's alloys with Cr or Fe (CrPt₃, FePt, FePt₃ and Fe₃Pt) lay about as far below."], "structure": {"cell": {"a": 12.879, "c": 5.041}, "sites": [["Zr", "8h", 0.3621, 0.3621, 0], ["Zr", "8i", 0.1976, 0, 0], ["Co", "16k", 0.1473, 0.6473, 0.25], ["Si", "4e", 0, 0, 0.249], ["Si", "8h", 0.2116, 0.2116, 0], ["Si", "8i", 0.4082, 0, 0], ["Si", "8j", 0.1952, 0.5, 0]], "relaxed_in": "r²SCAN", "before_relaxation": {"source": "a calculated one from the Materials Project", "space_group": "I4/mmm", "cell": {"a": 12.933, "c": 5.079}, "sites": [["Zr", "8h", 0.3623, 0.3623, 0], ["Zr", "8i", 0.197, 0, 0], ["Co", "16k", 0.1472, 0.6472, 0.25], ["Si", "4e", 0, 0, 0.2493], ["Si", "8h", 0.2114, 0.2114, 0], ["Si", "8i", 0.408, 0, 0], ["Si", "8j", 0.1966, 0.5, 0]]}}, "values": {"formation_energy_eV_per_atom": -0.768, "energy_above_hull_meV_per_atom": 10, "cohesive_energy_eV_per_atom": 5.72, "band_gap_eV": 0.0, "states_at_fermi_level_per_eV_per_atom": 0.37, "unenhanced_sommerfeld_coefficient_mJ_per_K2_per_mol_of_atoms": 0.86, "density_g_per_cm3": 6.33, "volume_Å3_per_atom": 13.94, "magnetic_order": "none", "dimensions_of_bonding": 3, "is_polar": false, "nearest_neighbours_Å": {"Co–Si": 2.36, "Si–Si": 2.37, "Zr–Si": 2.71}, "neighbours": {"Zr1": "7 Si at 2.74 to 2.86 Å, 4 Co at 3.04 Å and 6 Zr (4 at 3.18 and 2 at 3.55 Å)", "Zr2": "7 Si at 2.71 to 2.87 Å, 4 Co at 3.03 Å and 6 Zr (4 at 3.18 and 2 at 3.60 Å)", "Co": "6 Si (4 at 2.36 and 2 at 2.39 Å), 2 Co at 2.52 Å and 4 Zr (2 at 3.03 and 2 at 3.04 Å) [icosahedron]", "Si1": "2 Si at 2.51 and 2.53 Å (180° apart) and 8 Zr (4 at 2.81 and 4 at 2.84 Å)", "Si2": "4 Co at 2.36 Å and 5 Zr (2 at 2.73, 1 at 2.74 and 2 at 2.86 Å)", "Si3": "5 Si (1 at 2.37, 2 at 2.78 and 2 at 2.85 Å), 4 Co at 2.39 Å and 1 Zr at 2.71 Å", "Si4": "4 Co at 2.36 Å, 4 Si (2 at 2.78 and 2 at 2.85 Å) and 4 Zr (2 at 2.79 and 2 at 2.87 Å) [distorted icosahedron]"}, "lowest_mixture_of_other_formulas": [{"formula": "Zr2Co3Si5", "space_group": "Ibam", "share_of_atoms": 0.444, "formation_energy_eV_per_atom": -0.701, "structure_is_from": "Alexandria"}, {"formula": "ZrCo2Si2", "space_group": "I4/mmm", "share_of_atoms": 0.333, "formation_energy_eV_per_atom": -0.744, "structure_is_from": "the Materials Project"}, {"formula": "ZrSi", "space_group": "Cmcm", "share_of_atoms": 0.222, "formation_energy_eV_per_atom": -0.98, "structure_is_from": "the Materials Project"}], "energy_above_that_mixture_meV_per_atom": 10}, "notes_on_the_results": {"notes": ["The relaxed crystal is itself among the listed phases, one from the Materials Project, and the Materials Project or the COD lists a sample in its space group.", "No lower state came from starting with parallel or opposed spins."]}, "run_times": {"relaxation_and_ground_state": ["The learned potential PET-OMat, first guess at the structure, which DFT may not use (30 atoms): 9 s on 4 vCPUs (AMD EPYC).", "r²SCAN single point, 3 runs (30 atoms): from 18 s (81 k-points, light settings) to 26 s (24 k-points, spin-polarised) on 4 vCPUs (AMD EPYC), summing to 64 s.", "r²SCAN single point, 10 runs: from 12 s (30 atoms, 81 k-points, spin-polarised, light settings) to 46 s (60 atoms, 40 k-points, spin-polarised, light settings) on 16 vCPUs (AMD EPYC), summing to 3.8 min.", "r²SCAN relaxation (30 atoms, 80 k-points, 5 steps): 17 s on 16 vCPUs (AMD EPYC).", "r²SCAN single point with band energies (30 atoms, 135 k-points, bands at 82 k-points): 27 s on 16 vCPUs (AMD EPYC).", "Together these used 77 vCPU-minutes."]}}